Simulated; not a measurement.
{"formula": "Cs3PdH5", "space_group": "P4/mbm", "property": "elastic stiffness", "method": {"name": "r²SCAN, from the stresses under strains of about 1% with the atoms relaxed, at 0 K", "program": "dft", "known_error": "In our tests of r²SCAN on semiconductors and insulators without moments, the bulk modulus was typically 6% from the measured one (167 crystals), and the shear modulus 4%, mostly too high (57)."}, "notes": ["The constants are the independent ones, in Voigt's notation, with x along a and y in the plane of a and b.", "The first three moduli are a polycrystal's, as Hill's means of Reuss's and Voigt's bounds, and they give the sound speeds and the Debye temperature. The hydrostatic bulk modulus is a single crystal's, in the limit of zero pressure. The minimum conductivity is Cahill's estimate of what vibrations alone would carry in the same solid fully disordered, at high temperature, and isn't the crystal's.", "An elastically stable crystal can still have unstable vibrations.", "The remaining notes are on the crystal's structure and ground state.", "The gap in r²SCAN is typically 20 to 30% too narrow, by our tests."], "structure": {"cell": {"a": 8.14, "c": 6.316}, "sites": [["Cs", "2a", 0, 0, 0], ["Cs", "4h", 0.1838, 0.6838, 0.5], ["Pd", "2d", 0, 0.5, 0], ["H", "2b", 0, 0, 0.5], ["H", "8k", 0.3974, 0.8974, 0.1823]], "relaxed_in": "r²SCAN", "starting_structure": "a calculated one from the Materials Project"}, "values": {"bulk_modulus_GPa": 13.7, "shear_modulus_GPa": 5.6, "young_modulus_GPa": 14.8, "poisson_ratio": 0.32, "elastically_stable": true, "elastic_constants_GPa": {"C11": 20.3, "C12": 9.5, "C13": 9.1, "C33": 28.5, "C44": 3.3, "C66": 10.8}, "density_g_per_cm3": 4.05, "hydrostatic_bulk_modulus_GPa": 13.6, "bulk_modulus_bounds_GPa": [13.6, 13.8], "shear_modulus_bounds_GPa": [5.0, 6.2], "universal_anisotropy_index": 1.3, "bulk_over_shear_modulus": 2.44, "young_moduli_along_x_y_z_GPa": [14.9, 14.9, 22.9], "linear_compressibilities_along_x_y_z_per_TPa": [28.4, 28.4, 17.0], "longitudinal_sound_speed_km_per_s": 2.29, "transverse_sound_speed_km_per_s": 1.18, "mean_sound_speed_km_per_s": 1.32, "debye_temperature_K": 138, "minimum_lattice_thermal_conductivity_W_per_m_K": 0.32}, "ground_state": {"method": "r²SCAN", "program": "dft", "energy_above_hull_meV_per_atom": 0, "magnetic_order": "none"}, "run_times": {"this_property": ["r²SCAN relaxation in a fixed cell for the elastic constants, 5 runs (18 atoms, 48 k-points): from 8 s (3 steps) to 20 s (5 steps) on 16 vCPUs (AMD EPYC), summing to 60 s."]}}